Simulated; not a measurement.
{"formula": "Mn3IrSi", "space_group": "P2_13", "property": "plasma frequency and Fermi velocity", "method": {"name": "r²SCAN", "program": "The DFT code and BoltzTraP2 26.3.1", "known_error": "In our tests on 28 metals, its plasma frequencies missed the measured ones by 13% in the median and were mostly too high, most of all in the magnets Fe and FeSn, at 1.7 and 2.6 times the measured."}, "notes": ["BoltzTraP2 interpolated the bands from 341 irreducible k-points. The sums over the Fermi surface are at 300 K, without spin–orbit coupling, averaged over magnetic domains. The plasma frequency is Drude's, unscreened. All electrons are taken to have one mean free path λ, which isn't calculated. Correlations that make electrons heavier are left out.", "These are the figures of the magnetic order that is given, and can change much with that order.", "The remaining notes are on the crystal's structure and ground state.", "r²SCAN can give a metal moments that are too large, or that the real one lacks, and can choose the wrong order.", "r²SCAN's large moments on Mn made several metals' volumes over 5% too large in our tests."], "caution": "The crystal's structure or ground state is in some doubt; see the notes after the results.", "structure": {"cell": {"a": 6.526}, "sites": [["Mn", "12b", 0.0439, 0.1308, 0.7946], ["Ir", "4a", 0.5671, 0.5671, 0.5671], ["Si", "4a", 0.1863, 0.1863, 0.1863]], "relaxed_in": "r²SCAN", "starting_structure": "a calculated one from the Materials Project"}, "values": {"plasma_frequency_eV": 1.95, "rms_fermi_velocity_1e5_m_per_s": 2.21, "resistivity_times_mean_free_path_1e-16_ohm_m2": 31.4, "spin_polarisation_of_current_percent": 10}, "ground_state": {"method": "r²SCAN", "program": "dft", "energy_above_hull_meV_per_atom": 0, "magnetic_order": "ferrimagnetic", "kind_of_order_is_decided_in_this_method": false}, "notes_on_the_results": {"notes": ["The mean plasma frequency is 1.44 eV for the majority spin and 1.31 eV for the minority spin, which add in squares. In these sums the two spins have 0.14 and 0.28 states per eV and atom, with root-mean-square velocities of 2.83 and 1.82 × 10⁵ m/s. With one relaxation time, the current's spin polarisation is 10%, in favour of the majority spin.", "The remaining notes are on the crystal's structure and ground state.", "The magnetic order is undecided, since the lowest states are too close to rank with confidence.", "A non-collinear magnetic order, of which none was calculated, is likely to be lower.", "In its magnetic order, a distortion strains the crystal by up to 1.6% and shifts atoms by up to 0.07 Å, which is averaged out in the structure that is given."]}, "run_times": {"this_property": ["r²SCAN single point with band energies, 8 runs (20 atoms, 320 k-points, spin-polarised): from 63 s (bands at 54 k-points) to 2.7 min (bands at 160 k-points) on 16 vCPUs (AMD EPYC), summing to 16 min.", "BoltzTraP2, band interpolation and Boltzmann transport, 3 runs (20 atoms, 16 bands): from 4 s (54 irreducible k-points) to 9 s (341 irreducible k-points) on 4 vCPUs (AMD EPYC), summing to 18 s.", "Together these used 4.2 vCPU-hours."]}}